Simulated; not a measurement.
{"formula": "Y3TaPt12", "space_group": "P4/mmm", "property": "plasma frequency and Fermi velocity", "method": {"name": "r²SCAN", "program": "The DFT code and BoltzTraP2 26.3.1", "known_error": "In our tests on 28 metals, its plasma frequencies missed the measured ones by 13% in the median and were mostly too high, most of all in the magnets Fe and FeSn, at 1.7 and 2.6 times the measured."}, "notes": ["BoltzTraP2 interpolated the bands from 3570 irreducible k-points. The sums over the Fermi surface are at 300 K, without spin–orbit coupling. The plasma frequency is Drude's, unscreened. All electrons are taken to have one mean free path λ, which isn't calculated. Correlations that make electrons heavier are left out."], "values": {"plasma_frequency_eV": 3.4, "rms_fermi_velocity_1e5_m_per_s": 4.23, "resistivity_times_mean_free_path_1e-16_ohm_m2": 20.8, "lowest_plasma_frequency_eV": 3.37, "highest_plasma_frequency_eV": 3.42, "resistivity_times_mean_free_path_along_best_axis_1e-16_ohm_m2": 20.3, "resistivity_times_mean_free_path_along_worst_axis_1e-16_ohm_m2": 21.7}, "structure": {"cell": {"a": 4.063, "c": 16.27}, "sites": [["Y", "1a", 0, 0, 0], ["Y", "2g", 0, 0, 0.2514], ["Ta", "1b", 0, 0, 0.5], ["Pt", "1c", 0.5, 0.5, 0], ["Pt", "1d", 0.5, 0.5, 0.5], ["Pt", "2h", 0.5, 0.5, 0.2566], ["Pt", "4i", 0, 0.5, 0.1274], ["Pt", "4i", 0, 0.5, 0.3854]], "relaxed_in": "r²SCAN", "starting_structure": "a calculated one from the Alexandria database"}, "ground_state": {"method": "r²SCAN", "program": "dft", "energy_above_hull_meV_per_atom": 2, "magnetic_order": "none"}, "notes_on_the_results": {"notes": ["The plasma frequency is 3.42 eV in the ab plane and 3.37 along c, with a root mean square of 3.40. On their own k-mesh, these sums have 0.42 states per eV and atom at the Fermi level.", "The resistivity times λ is 20.3 × 10⁻¹⁶ Ω m² in the ab plane and 21.7 along c, with a harmonic mean of 20.8."]}, "run_times": {"this_property": ["r²SCAN single point with band energies, 17 runs (16 atoms, 196 k-points): from 7 s (bands at 40 k-points) to 92 s (bands at 320 k-points) on 16 vCPUs, summing to 11 min.", "BoltzTraP2, band interpolation and Boltzmann transport, 5 runs (16 atoms): from 6 s (11 bands, 40 irreducible k-points) to 27 s (11 bands, 1,309 irreducible k-points) on 4 vCPUs (Intel Xeon), summing to 58 s.", "BoltzTraP2, band interpolation and Boltzmann transport (16 atoms, 11 bands, 3,570 irreducible k-points): 60 s on 32 vCPUs (AMD EPYC).", "Together these used 3.6 vCPU-hours."]}}